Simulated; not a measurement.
{"formula": "K2SrNpSe4", "space_group": "P2/m", "property": "band gap", "method": {"name": "HSE06, without phonons or spin–orbit coupling", "program": "dft", "known_error": "We have no test on such magnets, and in our tests on four magnetic dioxides of actinides HSE06 missed the measured gap by 0.3 eV on average."}, "notes": ["Whether the gap is direct is judged in the zone of the magnetic cell, which is twice as large as the crystal's primitive cell and folds its bands.", "Spin–orbit coupling, which is left out, splits a partly filled f shell, and may change this gap markedly.", "The remaining notes are on the crystal's structure and ground state.", "A partly filled 5f shell has several states in r²SCAN, and a calculation can end in one that is up to 0.1 eV per atom above the lowest, with another gap and another ranking of the magnetic orders.", "The ground state's moments on neptunium are the spins alone, without the orbital moments that spin–orbit coupling brings. The real moments on neptunium, and their order, may be quite different, or they may vanish.", "r²SCAN puts the filled 5f levels of neptunium too high and the empty ones too low, so the real gap may be much wider than r²SCAN's.", "r²SCAN+rVV10 can choose the wrong magnetic order, or give one to a crystal that really has none."], "structure": {"cell": {"a": 7.542, "b": 4.331, "c": 7.915, "beta": 108.1}, "sites": [["K", "1a", 0, 0, 0], ["K", "1e", 0.5, 0.5, 0], ["Sr", "1f", 0, 0.5, 0.5], ["Np", "1g", 0.5, 0, 0.5], ["Se", "2m", 0.2643, 0, 0.7128], ["Se", "2n", 0.282, 0.5, 0.2909]], "relaxed_in": "r²SCAN+rVV10", "starting_structure": "a calculated one from the Alexandria database"}, "values": {"band_gap_eV": 2.14, "gap_type": "indirect, but nearly direct", "least_direct_gap_eV": 2.16, "band_gap_with_spin_orbit_eV": null}, "ground_state": {"method": "r²SCAN+rVV10", "program": "dft", "energy_above_hull_meV_per_atom": 9, "band_gap_eV": 1.27, "band_gap_with_spin_orbit_eV": 1.16, "magnetic_order": "antiferromagnetic"}, "notes_on_the_results": {"notes": ["HSE06 with spin–orbit coupling isn't set up here for magnets. The change that the coupling makes in r²SCAN+rVV10 would leave a gap of 2.03 eV, but what it does to this partly filled shell there needn't hold in HSE06."]}, "run_times": {"this_property": ["HSE06 single point with band energies (16 atoms, 20 k-points, bands at 9 k-points, spin-polarised): 9.4 min on 16 vCPUs (AMD EPYC).", "HSE06 single point with band energies (16 atoms, 20 k-points, bands at 9 k-points, spin-polarised): 10 min on 32 vCPUs (Intel Xeon).", "PBEsol+U single point, 3 runs (16 atoms, 6 k-points, spin-polarised): 27 s to 3.2 min each on 4 vCPUs (Intel Xeon), summing to 5.7 min.", "PBEsol+U search for the lowest filling of the orbitals (16 atoms, 6 k-points, spin-polarised, light settings): 7.0 min on 4 vCPUs (Intel Xeon).", "Together these used 8.9 vCPU-hours."]}}